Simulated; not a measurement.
{"formula": "Fe4Ni7Pt", "space_group": "P-1", "property": "orbital make-up of the electronic states", "method": {"name": "r²SCAN, with Löwdin's projections of the states", "program": "our DFT code", "known_error": "In our tests on 61 crystals, our DFT code and VASP agreed within 0.05 eV on a centre and 1 point on a share nine times in ten, but another choice of orbitals often changes a share by 10 to 60% of itself, and typically moves a centre by 0.1 eV, or by 0.3 for an early metal's d and 0.7 for a metal's p."}, "notes": ["Our DFT code projects the states on free atoms' orbitals, made orthogonal by Löwdin's method, and our own script averages over energy, so counts and shares are approximate.", "A shell's centre is the mean energy of the middle 80% of its filled states, over all its element's atoms, and its marks are the means around their 10% and 90% points. Its count includes its share of the bonds, so a formally empty shell has one too.", "Energies are from the Fermi level, and states are counted down to −12 eV. A shell may have gaps between its marks, so its centre is a mean and needn't be a level. Weight in a distant band can pull a mark far out, and the centre too.", "Densities of states are of both spins, and are converged to about 5%, except beside narrow peaks and in dips. Those at the Fermi level are averaged over about 0.1 eV, so beside a steep edge they take in its tail.", "The rest of the states lies in shells that aren't named, such as most elements' outer s, or in no orbital, as between the atoms. Most metals' empty p shells aren't projected on, so their neighbours' counts and shares take in part of that weight.", "These states are calculated without spin–orbit coupling, which would split Pt 5d.", "The remaining notes are on the crystal's structure and ground state.", "r²SCAN puts the magnetic metals Cr, Fe and Co too low in energy beside many of their compounds, so one that has been made can seem unstable, most of all where that element is among its competing phases.", "r²SCAN can give a metal moments that are too large, or that the real one lacks, and can choose the wrong order."], "values": {"filled_shells": {"Fe 3d": {"electrons_per_atom": 6.6, "centre_eV": -3.38, "lower_mark_eV": -5.3, "upper_mark_eV": -1.2}, "Ni 3d": {"electrons_per_atom": 8.8, "centre_eV": -2.32, "lower_mark_eV": -4.4, "upper_mark_eV": -0.9}, "Pt 5d": {"electrons_per_atom": 9.0, "centre_eV": -4.31, "lower_mark_eV": -6.0, "upper_mark_eV": -1.3}}, "states_at_the_fermi_level_per_eV_per_atom": 0.73, "mean_states_per_eV_per_atom_in_ranges_from_the_fermi_level": {"−1.5 to 0 eV": 1.27, "−0.3 to 0 eV": 0.65, "0 to 0.3 eV": 0.84, "0 to 1.5 eV": 0.83}, "shares_at_the_fermi_level_percent": {"Ni 3d": 48, "Fe 3d": 32, "Pt 5d": 6, "the rest": 14}, "states_at_the_fermi_level_per_eV_per_atom_of_its_element": {"Fe 3d": 0.7, "Ni 3d": 0.6, "Pt 5d": 0.49}}, "structure": {"cell": {"a": 4.414, "b": 5.048, "c": 6.635, "alpha": 100.66, "beta": 108.09, "gamma": 90.43}, "sites": [["Fe", "2i", 0.18, 0.9252, 0.6703], ["Fe", "2i", 0.3271, 0.334, 0.337], ["Ni", "1a", 0, 0, 0], ["Ni", "2i", 0.1688, 0.4156, 0.6581], ["Ni", "2i", 0.3302, 0.8383, 0.339], ["Ni", "2i", 0.5, 0.7543, 0.9963], ["Pt", "1c", 0, 0.5, 0]], "relaxed_in": "r²SCAN", "starting_structure": "a calculated one from the Alexandria database"}, "ground_state": {"method": "r²SCAN", "program": "our DFT code", "energy_above_hull_meV_per_atom": 75, "magnetic_order": "ferromagnetic"}, "notes_on_the_results": {"notes": ["Within 1.5 eV of the Fermi level the density of states, per eV and atom and averaged over about 0.1 eV, is highest (2.76) at −1.45 eV. Within 1.5 eV of the Fermi level it is lowest (0.62) at −0.15 eV."]}, "run_times": {"this_property": ["Our DFT code, r²SCAN single point with density of states (12 atoms, 378 k-points, 2,288-point k-mesh for the density of states, spin-polarised): 3.1 min on 16 vCPUs (AMD EPYC)."]}}